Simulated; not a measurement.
{"property": "how strain changes a hop's barrier", "host": "hcp Ti", "formula": "Ti", "defect": "In on a site of Ti paired with a vacancy of Ti", "symbol": "In_Ti–v_Ti", "method": "Plane-wave PAW DFT, in a supercell of 96 sites with 4×4×3 k-points, Methfessel–Paxton smearing of 0.2 eV and the defect's own symmetry, at 0 K and without vibrations, dispersion or spin–orbit coupling. The starts are the lowest form and the highest saddle of the lowest path for long-range travel that a search with elastic bands had found in r²SCAN, without strain and with an older build. That path keeps the vacancy within 4.2 Å of the guest. PBEsol relaxed the atoms to 0.005 eV/Å without strain, and to 0.01 at each strain of the series. The saddle, to twice those forces, came from a minimum-mode search on 2×2×2 k-points that tested its curvature and order once but not its ends, and was mostly followed by relaxations across that mode and our own Newton steps along it. r²SCAN and RPBE each moved the atoms again, without strain. Each method has its own lattice and elastic constants, and its cutoff's middle is 390 eV in PBEsol, 450 eV in r²SCAN and 390 eV in RPBE. Each relaxed cell was searched for lower electronic states of that symmetry. A strained one starts from the unstrained structure and magnetic order, so another form may come lower under strain. Dipoles come from the stress less the perfect supercell's, averaged over the defect's own symmetry.", "known_error": "This kind missed its check against measurements. The main methods missed five measured migration volumes, all small and four of them in metals, by 93% of their mean size on average, and one in its sign. PBEsol came within 15% on average of ten activation volumes of diffusion in Cu, Ag, Au and Al, but those are mostly the vacancy's formation. Five interstitials' anisotropies at rest in bcc metals came within 4% on average, though four were measured only as one range. No compound or saddle's anisotropy was checked. The k-mesh suits the barrier and the migration volume, in which its error mostly cancels, but is coarse for each state's own relaxation volume and dipole. ", "definitions": "Strain and stress are positive in tension. The conventional cell's a lies along x and its b in the plane of x and y, and tensors are listed as xx, yy, zz, yz, xz and xy. The elastic dipole is minus the formation energy's slope in the strain, with the atoms' chemical potentials fixed. The relaxation volume is that energy's slope in the pressure, where 1 Å³ is 6.24 meV/GPa. It's the crystal's change of volume at a fixed number of sites. An atom's listed neighbours are only its nearest, and may leave out bonds that are over about a tenth longer. So these volumes and the series leave out the new site that a vacancy's atom may take elsewhere, which its formation volume and enthalpy would include. The barrier is the saddle's energy over the lowest form's, which needn't lie beside it, and leaves out the defect's formation. The migration dipole is the saddle's less the mean over the lowest form's orientations, and a positive migration volume means that pressure raises the barrier. Under biaxial strain the crystal is a film on the named plane with a free face, and under uniaxial stress a bar along the named direction with free sides, both by linear elasticity. Slopes are for the printed orientation under each equivalent plane or direction. The series takes at each sign the one that lowers the energy most, as if the defect could turn, and does so for the form and the saddle separately, so it gives the easiest copy of this hop, which needn't be enough for long-range travel. The barrier's slopes hold only while a strain splits the lowest form's orientations by less than kT.", "notes": ["In this host the slopes under biaxial strain or uniaxial stress may depend on the k-mesh. In three of eight repeats on a finer k-mesh in non-cubic metals, a single defect's slope under biaxial strain or uniaxial stress moved by 12 to 17%, while its volume held.", "Another saddle on the path lay within 0.15 eV of this one, and could become the highest under strain.", "Another form lay within 0.15 eV of the lowest, and could fall below it under strain.", "Without strain, one such path runs only within one plane, or any equivalent one, and the search found none as low that spreads further."], "host_crystal": {"space_group": "P6_3/mmc", "a_b_c_Å": {"PBEsol": [2.901, 2.901, 4.589], "r²SCAN": [2.935, 2.935, 4.637], "RPBE": [2.967, 2.967, 4.695]}, "volume_per_atom_Å3": {"PBEsol": 16.72, "r²SCAN": 17.3, "RPBE": 17.89}, "bulk_modulus_GPa": {"PBEsol": 120, "r²SCAN": 118, "RPBE": 106}, "elastic_constants_in_PBEsol_GPa": {"C11": 178, "C12": 95, "C13": 82, "C33": 201, "C44": 41, "C66": 41}}, "lowest_form": {"structure_in_PBEsol": {"point_group_within_0.04_Å": "m", "in_words": "One In has 11 Ti at 2.86 to 2.95 Å, and lies on a site of Ti, which in the perfect crystal has 12 neighbours at a mean 2.87 Å. A site of Ti, which in the perfect crystal has 12 neighbours at a mean 2.87 Å, is empty, with 1 In at 2.74 Å and 11 Ti at 2.79 to 2.95 Å from its middle.", "nearest_atoms_Å": ["In -0.71 0.41 -1.10", "Ti 0.70 -2.06 3.35", "Ti 2.14 0.43 3.35", "Ti -0.76 0.44 3.35", "Ti 0.69 -2.10 -1.15", "Ti 2.17 0.46 -1.15", "Ti -0.69 2.15 1.17", "Ti -2.20 -0.48 1.17", "Ti 0.75 -0.43 -3.46", "Ti 2.19 -2.89 1.11", "Ti 3.60 -0.45 1.11", "Ti 0.74 2.96 -1.21", "Ti -2.19 -2.12 -1.21", "Ti -2.21 2.94 -1.18", "Ti -0.74 2.12 -3.50", "Ti 2.15 2.17 1.13", "Ti -3.65 0.45 -1.18", "Ti -2.20 -0.42 -3.50", "Ti -0.80 -2.94 1.13"]}, "change_in_the_cell's_moment_μB": {"PBEsol": 0.0, "r²SCAN": 0.8, "RPBE": 0.0}, "guest's_moment_μB": {"PBEsol": 0.0, "r²SCAN": 0.0, "RPBE": 0.0}, "elastic_dipole_eV": {"PBEsol": [-2.8, -2.0, -1.1, 0.3, -0.5, 0.6], "r²SCAN": [-2.3, -1.5, -0.4, 0.3, -0.5, 0.7], "RPBE": [-2.0, -1.4, -0.6, 0.3, -0.5, 0.5]}, "relaxation_volume_Å3": {"PBEsol": -2.7, "r²SCAN": -1.9, "RPBE": -2.0}}, "saddle": {"structure_in_PBEsol": {"point_group_within_0.04_Å": "1", "in_words": "One In has 12 Ti at 2.85 to 2.97 Å, and lies on a site of Ti, which in the perfect crystal has 12 neighbours at a mean 2.87 Å. A site of Ti, which in the perfect crystal has 12 neighbours at a mean 2.87 Å, is empty, with 1 Ti at 1.93 Å, 10 Ti at 2.67 to 3.01 Å and 1 Ti at 3.18 Å from its middle. The host's other largest moves are Ti by 1.04 Å.", "nearest_atoms_Å": ["In 0.00 1.64 -1.12", "Ti 0.76 0.12 1.25", "Ti 0.01 -3.19 3.30", "Ti 0.01 -3.24 -1.06", "Ti -1.39 -0.75 3.35", "Ti -2.80 -1.67 1.12", "Ti -1.42 -0.84 -1.15", "Ti 0.13 3.33 1.17", "Ti 2.86 1.71 -1.09", "Ti 1.49 -4.11 1.12", "Ti 1.48 0.88 -3.49", "Ti -1.47 -4.13 1.13", "Ti -1.66 1.06 1.18", "Ti 2.90 -1.69 1.14", "Ti -0.02 3.38 -3.47", "Ti -1.49 0.85 -3.50", "Ti -1.48 4.18 -1.13", "Ti 1.53 -0.89 -1.27", "Ti -2.96 1.76 -1.22", "Ti 1.48 4.22 -1.19"]}, "change_in_the_cell's_moment_μB": {"PBEsol": 0.0, "r²SCAN": 2.3, "RPBE": 0.0}, "guest's_moment_μB": {"PBEsol": 0.0, "r²SCAN": 0.0, "RPBE": 0.0}, "elastic_dipole_eV": {"PBEsol": [-2.7, -5.3, -2.4, 0.6, -0.2, -4.3], "r²SCAN": [0.0, -5.1, -1.9, 0.5, -0.1, -5.0], "RPBE": [-1.3, -4.4, -1.7, 0.5, -0.3, -4.2]}, "relaxation_volume_Å3": {"PBEsol": -4.7, "r²SCAN": -3.2, "RPBE": -3.8}}, "hop": {"largest_moves_between_its_ends": "Ti by (1.5, 2.6, 0.0) Å", "barrier_eV": {"PBEsol": 0.53, "r²SCAN": 0.56, "RPBE": 0.62}, "migration_dipole_eV": {"PBEsol": [-0.3, -2.9, -1.4, 0.6, -0.2, -4.3], "r²SCAN": [1.9, -3.3, -1.5, 0.5, -0.1, -5.0], "RPBE": [0.4, -2.7, -1.1, 0.5, -0.3, -4.2]}, "migration_volume_Å3": {"PBEsol": -2.0, "r²SCAN": -1.3, "RPBE": -1.8}, "slopes_of_the_barrier": {"meV_per_%_of_biaxial_strain": {"(0 0 1)": {"PBEsol": 20, "r²SCAN": 2, "RPBE": 15}}, "meV_per_%_of_strain_under_uniaxial_stress": {"[1 0 0]": {"PBEsol": -13, "r²SCAN": -35, "RPBE": -17}, "[1 1 0]": {"PBEsol": 68, "r²SCAN": 78, "RPBE": 66}, "[0 1 0]": {"PBEsol": -38, "r²SCAN": -41, "RPBE": -36}}}, "classical_rates_with_an_assumed_prefactor_of_1e13_per_s": {"at_400_°C": {"log10_of_hops_per_s": {"PBEsol": 9.1, "r²SCAN": 8.8, "RPBE": 8.3}, "factor_at_1_GPa_of_pressure": {"PBEsol": 1.2, "r²SCAN": 1.1, "RPBE": 1.2}, "range_of_the_methods_in_decades": 0.7}}}, "agreement_of_the_methods": "Each of the defect's volumes and slopes has 3 methods. Of the 7 that aren't close to zero, they agree on every sign, and their range is a median 32% of the largest size.", "series_in_PBEsol": {"hydrostatic_pressure": {"volume_change_%": [-1.5, 0.0, 1.5], "pressure_GPa": [1.85, 0.0, -1.74], "lowest_form": {"mean_distance_from_In_to_its_11_nearest_Ti_Å": [2.893, 2.909, 2.925], "mean_distance_from_an_empty_site_of_Ti_to_its_neighbours_Å": [2.838, 2.857, 2.877]}, "saddle": {"mean_distance_from_In_to_its_12_nearest_Ti_Å": [2.897, 2.912, 2.928], "mean_distance_from_an_empty_site_of_Ti_to_its_neighbours_Å": [2.772, 2.79, 2.808]}, "barrier_eV": [0.503, 0.526, 0.548]}, "biaxial_strain_on_(0 0 1)": {"strain_%": [-2.0, -1.0, 0.0, 1.0, 2.0], "stress_GPa": [-4.26, -2.1, 0.0, 2.02, 3.93], "volume_change_per_unit_strain": 1.18, "lowest_form": {"mean_distance_from_In_to_its_11_nearest_Ti_Å": [2.884, 2.897, 2.909, 2.921, 2.934], "mean_distance_from_an_empty_site_of_Ti_to_its_neighbours_Å": [2.833, 2.845, 2.857, 2.869, 2.881]}, "saddle": {"mean_distance_from_In_to_its_12_nearest_Ti_Å": [2.891, 2.902, 2.912, 2.923, 2.931], "mean_distance_from_an_empty_site_of_Ti_to_its_neighbours_Å": [2.769, 2.78, 2.79, 2.8, 2.809]}, "barrier_eV": [0.468, 0.501, 0.526, 0.54, 0.538]}, "uniaxial_stress_along_[1 0 0]_unless_another_is_named": {"strain_%": [-1.0, 0.0, 1.0], "stress_GPa": [-1.24, 0.0, 1.11], "volume_change_per_unit_strain": 0.34, "lowest_form": {"direction": ["[1 0 0]", null, "[1 1 0]"], "mean_distance_from_In_to_its_11_nearest_Ti_Å": [2.905, 2.909, 2.911], "mean_distance_from_an_empty_site_of_Ti_to_its_neighbours_Å": [2.854, 2.857, 2.861]}, "saddle": {"direction": ["[1 1 0]", null, "[0 1 0]"], "mean_distance_from_In_to_its_12_nearest_Ti_Å": [2.91, 2.912, 2.917], "mean_distance_from_an_empty_site_of_Ti_to_its_neighbours_Å": [2.792, 2.79, 2.789]}, "barrier_eV": [0.461, 0.526, 0.495]}}, "run_times": ["PBEsol relaxation and search for lower states of the perfect supercell, in the DFT code (96 atoms): 50 s on 32 vCPUs (AMD EPYC).", "PBEsol relaxation and search for lower states, in the DFT code (95 atoms): 251 s on 32 vCPUs (AMD EPYC).", "PBEsol relaxations and searches for lower states under strain of the perfect supercell, in the DFT code, 5 runs (96 atoms): 106 to 193 s each on 32 vCPUs (AMD EPYC).", "PBEsol relaxations and searches for lower states under strain, in the DFT code, 3 runs (95 atoms): 553 to 2,047 s each on 32 vCPUs (AMD EPYC, Intel Xeon).", "PBEsol saddle search, in the DFT code (95 atoms): 1,010 s on 32 vCPUs (Intel Xeon).", "PBEsol saddle search and search for lower states, in the DFT code (95 atoms): 2,596 s on 32 vCPUs (Intel Xeon).", "PBEsol saddle searches and searches for lower states under strain, in the DFT code, 3 runs (95 atoms): 2,049 to 2,436 s each on 32 vCPUs (AMD EPYC, Intel Xeon).", "r²SCAN relaxation and search for lower states of the perfect supercell, in the DFT code (96 atoms): 77 s on 32 vCPUs (AMD EPYC).", "r²SCAN relaxation and search for lower states, in the DFT code (95 atoms): 3,583 s on 32 vCPUs (AMD EPYC).", "r²SCAN saddle search and search for lower states, in the DFT code (95 atoms): 4,759 s on 32 vCPUs (Intel Xeon).", "RPBE relaxation and search for lower states of the perfect supercell, in the DFT code (96 atoms): 51 s on 32 vCPUs (AMD EPYC).", "RPBE relaxation and search for lower states, in the DFT code (95 atoms): 591 s on 32 vCPUs (Intel Xeon).", "RPBE saddle search and search for lower states, in the DFT code (95 atoms): 1,133 s on 32 vCPUs (AMD EPYC)."]}